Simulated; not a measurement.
{"property": "core-level binding energies and their shifts (XPS)", "surface": "bare hexagonal La₂O₃(0001)", "species": "SiCl4 (silicon tetrachloride), after a reaction on the surface. It is split into Cl3Si (bonded to the surface's La and O) and Cl (bonded to the surface's La). Within the adsorbate 1 Si–Cl bond opened. Within the slab 1 La–O bond formed.", "structure_from": "r²SCAN+rVV10 in our DFT code relaxed it, after a search with a learned potential. That search was for the whole adsorbate and met this product on the way, so other products may lie lower, and the barrier to it wasn't calculated. In that functional it lies at -2.82 eV from the clean slab and the free adsorbate.", "series": ["Core levels of the products of the adsorption of the chlorosilanes on bare hexagonal La₂O₃(0001), changing the number of Cl", "Core levels of the products of the adsorption of the methylchlorosilanes on bare hexagonal La₂O₃(0001), changing the number of Cl", "Core levels of the products of the adsorption of the compounds SiX4 on bare hexagonal La₂O₃(0001), changing the ligands", "Core levels of the products of the adsorption of the compounds MCl4 on bare hexagonal La₂O₃(0001), changing the central atom M", "Core levels of the products of the adsorption of SiCl4 on bare oxides, changing the oxide", "Core levels of the products of the adsorption of SiCl4 on hexagonal La₂O₃(0001), changing how the surface is ended"], "slab": "The slab was cut from the bulk crystal, with 2 layers of five planes, of which the lowest is held. Its back is bare and relaxed. Here its cell has 54 O, 36 La, Si and 4 Cl in all, on 1.20 nm², which makes 0.83 of the added species per nm².", "definition": "A binding energy is the energy that takes one electron out of that atom's core shell, with the other electrons relaxed and the nuclei held, as in the main line of an X-ray photoelectron spectrum (XPS). It counts from the clean face's vacuum level, with the substrate's own lines held where they are on the clean face, as spectra are aligned in practice. A measured spectrum counts from the sample's Fermi level, and so lies several eV lower, so it's the distances between the lines here, the substrate's included, that compare with one. A shift is this line less the other, so that a positive one is a higher binding energy. Its initial-state part is the change in the depth of the shell's Kohn–Sham level without a hole, and its final-state part is the rest, which is negative where the hole is better screened. Satellites, multiplets and vibrations are left out.", "method": "Plane-wave PAW DFT in VASP 6.6.1, in r²SCAN, HSE06 and PBEsol, all on that one structure, with a cutoff of 450 eV, real-space projectors, Gaussian smearing of 0.05 eV, the Γ point, and the Coulomb kernel cut off across the vacuum. The PAW files are O, La, Si_GW and Cl_GW. Each energy is the difference of two self-consistent total energies, with and without the hole (ΔSCF). The hole is spherical and has no spin, and the rest of the core is frozen. The runs have no spin. The electron leaves the slab. Our own classical correction turns the thin slab, with a hole in every cell, into a thick solid with one hole. It treats the hole as a charge in a layered dielectric (after Komsa and Pasquarello, Phys. Rev. Lett. 110, 095505, 2013), whose permittivity is the slab's own answer to a field in r²SCAN. With a hole the bands' fillings are held, with few or no empty bands, so VASP's warnings of too few bands and of their order are expected. The energy is minimised until a step gains under 3 meV, or for at most 16 steps (twice, if those still gain over 30), in PBEsol from the ground state's orbitals, and then in each other functional from the last one's. That aims at the state which grows out of the ground state, though where the hole pulls an empty level down, electrons can drift into it. Charges are Bader's, from critic2, and count the hole's own. They're only a rough guide to a shift, since a hole makes its atom's basin swell, and the border between two atoms of one element moves easily. So a species' gain of Bader electrons overstates what the hole draws from the slab, most of all where its atom is bonded to the surface. A bond here is a distance within about 0.4 Å of the sum of two covalent radii.", "scale": "The calculation gives only differences, so each functional is made to match one measured line of each element, which no shift depends on: Si 2p3/2 at 107.1 eV in SiH4 gas (our estimate from the 107.3 eV that Ozaki et al., 2016 give for Si 2p, which we take for the doublet's centre); Cl 2p3/2 at 207.39 eV in HCl gas (as given by Beach, 1985); O 1s at 539.9 eV in H2O gas (as given by Ozaki et al., 2016).", "known_errors": "Our lab check was on OH, water and small molecules on oxides, half of them on TiO₂. r²SCAN missed 14 measured shifts between two lines of one element in one sample by 0.30 eV on average, or 11% of their mean size (HSE06 by 0.31 eV and PBEsol by 0.29 eV), and by 1.1 at most, and had the right sign in 14 of the 14 of 0.2 eV or more. It missed 4 distances between lines of unlike elements by 0.34 eV on average, or 0.16% (HSE06 by 0.26 eV and PBEsol by 0.53 eV), and by 0.5 at most. That met our own marks. It had no case like this one, with such a species on this sort of substrate, so these values' errors may be larger. On the molecules by which we chose the PAW files, r²SCAN's shifts differed on average from those of all-electron PySCF, whose whole core relaxes, by 0.18 eV for Si (7%; 6 molecules; 0.11 eV in the final-state part alone), 0.09 eV for Cl (3%; 7 molecules; 0.03 eV in the final-state part alone) and 0.03 eV for O (2%; 8 molecules; 0.05 eV in the final-state part alone). In tests on a few insulators and semiconductors, a line moved by 0.03 eV on average and 0.16 at most with the holes twice as far apart, at the same coverage (21 holes, in PBEsol); by 0.03 eV on average and 0.10 at most with a thicker slab (9 holes, in PBEsol); by 0.01 eV on average and 0.08 at most with a finer k-mesh (15 holes, in PBEsol); by 0.03 eV on average and 0.13 at most with a cutoff of 600 eV and exact projectors (9 holes, in r²SCAN). Between our thin slabs of one compound, the distance of the substrate's own lines from each other varies by up to about 0.4 eV (0.7 in SrTiO₃). No shift of a surface species from a free molecule was checked against measurements, and such a one also has the error of the face's vacuum level. The lines are for this coverage, and include the field of the species in the other cells. In three PBEsol tests outside metals, a quarter of the coverage moved a line by 0.14 to 0.37 eV, or 14 to 27% of the species' change to the vacuum level. A line also depends on its structure: bonds 0.02 Å shorter moved one molecule's Hf 4f by 0.22 eV.", "not_calculated": "La's line, which charge transfer splits in two.", "substrate": {"about": "Its own lines are of a hole on one atom near the clean slab's middle, which is only 5 Å under its outermost atoms, moved by their initial-state shifts to the mean of that element's atoms there.", "doubt": "The energy of the hole in O was slow to settle, so such a line, and the shifts from it, are less sure.", "binding_energy_eV": {"O 1s": {"r²SCAN": 533.14, "HSE06": 533.09, "PBEsol": 533.43}}, "electronic_permittivity_in_the_slab's_middle_in_r²SCAN": 4.4, "change_of_the_vacuum_level_from_the_clean_face's_in_r²SCAN_eV": 0.54}, "lines": [{"line": "Si 2p3/2", "atom": "Si1", "which_is": "Si in Cl3Si, bonded to 3 Cl, and to O of the surface", "atoms_like_it_with_itself": 1, "bond_lengths_ang": {"Cl": [2.04, 2.04, 2.04], "surface O": [1.59]}, "height_over_the_clean_face's_outermost_heavy_atom_ang": 2.2, "doubt": "Its energy was slow to settle, as La₂O₃'s is without a hole too, and so is a little less sure.", "binding_energy_eV": {"r²SCAN": 108.19, "HSE06": 108.32, "PBEsol": 107.94}, "shifts": [{"from": "free SiCl4's Si bonded to 4 Cl", "eV": {"r²SCAN": -2.01, "HSE06": -1.96, "PBEsol": -2.05}, "initial-state_part_in_r²SCAN_eV": -1.03, "final-state_part_in_r²SCAN_eV": -0.98}], "in_r²SCAN": {"bader_charge_without_and_with_the_hole_e": [2.98, 2.62], "species'_gain_of_bader_electrons_with_the_hole": 0.3, "correction_for_the_hole's_images_already_included_eV": 3.23}}, {"line": "Cl 2p3/2", "atom": "Cl2", "which_is": "Cl, bonded to 3 La of the surface", "atoms_like_it_with_itself": 1, "bond_lengths_ang": {"surface La": [2.95, 2.95, 3.46]}, "height_over_the_clean_face's_outermost_heavy_atom_ang": 1.6, "doubt": "Its energy was slow to settle, as La₂O₃'s is without a hole too, and so is a little less sure.", "binding_energy_eV": {"r²SCAN": 202.31, "HSE06": 202.32, "PBEsol": 202.39}, "shifts": [{"from": "free SiCl4's Cl bonded to Si", "eV": {"r²SCAN": -4.41, "HSE06": -4.4, "PBEsol": -4.3}, "initial-state_part_in_r²SCAN_eV": -2.84, "final-state_part_in_r²SCAN_eV": -1.57}], "in_r²SCAN": {"bader_charge_without_and_with_the_hole_e": [-0.77, 0.01], "species'_gain_of_bader_electrons_with_the_hole": 0.19, "correction_for_the_hole's_images_already_included_eV": 3.05}}, {"line": "Cl 2p3/2", "atom": "Cl3", "which_is": "Cl in Cl3Si, bonded to Si, and to La of the surface", "atoms_like_it_with_itself": 3, "bond_lengths_ang": {"Si": [2.04], "surface La": [3.47]}, "height_over_the_clean_face's_outermost_heavy_atom_ang": 2.8, "doubt": "Its energy was slow to settle, as La₂O₃'s is without a hole too, and so is a little less sure.", "binding_energy_eV": {"r²SCAN": 205.32, "HSE06": 205.37, "PBEsol": 205.24}, "shifts": [{"from": "free SiCl4's Cl bonded to Si", "eV": {"r²SCAN": -1.39, "HSE06": -1.35, "PBEsol": -1.45}, "initial-state_part_in_r²SCAN_eV": -0.33, "final-state_part_in_r²SCAN_eV": -1.06}], "in_r²SCAN": {"bader_charge_without_and_with_the_hole_e": [-0.75, 0.02], "species'_gain_of_bader_electrons_with_the_hole": 0.14, "correction_for_the_hole's_images_already_included_eV": 3.3}}, {"line": "O 1s", "atom": "O4", "which_is": "surface O bonded to 3 La, and to Si of the species", "atoms_like_it_with_itself": 1, "bond_lengths_ang": {"La": [2.65, 2.65, 2.66], "species Si": [1.59]}, "height_over_the_clean_face's_outermost_heavy_atom_ang": 0.6, "doubt": "Its energy was slow to settle, as La₂O₃'s is without a hole too, and so is a little less sure.", "binding_energy_eV": {"r²SCAN": 536.03, "HSE06": 536.06, "PBEsol": 536.07}, "shifts": [{"from": "the substrate's own line", "eV": {"r²SCAN": 2.89, "HSE06": 2.97, "PBEsol": 2.65}, "initial-state_part_in_r²SCAN_eV": 1.88, "final-state_part_in_r²SCAN_eV": 1.01}], "in_r²SCAN": {"bader_charge_without_and_with_the_hole_e": [-1.57, -0.91], "correction_for_the_hole's_images_already_included_eV": 3.05}}, {"line": "O 1s", "atom": "O5", "which_is": "surface O bonded to 4 La", "atoms_like_it_with_itself": 1, "bond_lengths_ang": {"La": [2.32, 2.38, 2.38, 2.56]}, "height_over_the_clean_face's_outermost_heavy_atom_ang": -0.9, "doubt": "Its energy was slow to settle, as La₂O₃'s is without a hole too, and so is a little less sure.", "binding_energy_eV": {"r²SCAN": 532.9, "HSE06": 532.88, "PBEsol": 533.21}, "shifts": [{"from": "the substrate's own line", "eV": {"r²SCAN": -0.24, "HSE06": -0.21, "PBEsol": -0.21}, "initial-state_part_in_r²SCAN_eV": -0.35, "final-state_part_in_r²SCAN_eV": 0.11}], "in_r²SCAN": {"bader_charge_without_and_with_the_hole_e": [-1.36, -0.85], "correction_for_the_hole's_images_already_included_eV": 2.79}}], "agreement_of_the_functionals": {"shifts_whose_sign_they_agree_on": 5, "shifts_whose_sign_they_disagree_on": 0, "their_mean_span": "0.13 eV, or 6% of the shifts' mean size"}, "clean_face's_top_atoms'_binding_energies_in_r²SCAN_eV": ["O bonded to 3 La, 0.0 Å deep: 533.11", "O bonded to 6 La, 2.1 Å deep: 532.89"], "structure": {"about": "In Å, with z along the outward normal. The atoms with lines are numbered, and the rest of the species and the slab's nearest atoms follow.", "cell_ang": [[11.786, 0.0, 0.0], [-5.893, 10.207, 0.0], [0.0, 0.0, 24.0]], "atoms": ["Si1 0.00 0.00 0.00", "Cl2 0.00 5.19 -0.55", "Cl3 1.65 -0.99 0.68", "O4 0.00 0.03 -1.59", "O5 0.00 6.92 -3.09", "Cl 0.01 1.91 0.71", "Cl -1.67 -0.97 0.67", "La 0.00 9.23 -2.86", "La -1.98 5.66 -2.69", "La 1.98 5.66 -2.69", "La 0.00 6.83 -5.65", "La -2.06 -1.16 -2.76", "La 2.06 -1.17 -2.76", "La 0.00 2.46 -2.68", "O -3.64 -2.07 -4.29", "O 3.64 -2.07 -4.29", "O 0.00 4.29 -4.24", "O -2.07 3.38 -2.27", "O 2.07 3.38 -2.27", "O 0.00 -2.13 -4.14", "O 1.85 1.03 -4.19", "O -1.85 1.03 -4.19"]}, "run_times": ["the ground state of a slab in VASP, in PBEsol and then r²SCAN and then HSE06, with its answer to a field (95 atoms): 4,225 s on 16 vCPUs (AMD EPYC).", "a core hole of a slab in VASP, in PBEsol and then r²SCAN and then HSE06, 5 runs (95 atoms): 1,826 to 3,030 s each on 16 vCPUs (AMD EPYC, Intel Xeon)."]}